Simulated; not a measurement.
{"formula": "BaSrAuGe2Si", "space_group": "Fmmm", "property": "surface energy and work function", "of": {"face": "(0 1 0)", "termination": "half a plane of BaSr, with AuGe2Si at 2.42 Å beneath it as cut"}, "method": {"name": "r²SCAN on a slab", "program": "dft", "known_error": "In our r²SCAN tests, work functions were 0.2 eV too low on average and up to 0.7 (37 faces of 16 crystals), and five elements' mean surface energies within 21% of measurement; compounds' are untested."}, "notes": ["The surface stress is rough: in our test on one face of a metal, it went from 0.8 to 1.9 N/m with the mesh and the thickness.", "The cut leaves half of one plane on each side, and a face that ends in a whole plane can have very different values.", "The slab is bare and stoichiometric. A learned potential (PET-OMat) chose its cut and starting positions, from which r²SCAN relaxed it. A reconstruction may have been missed, and no other thickness was tried.", "The values leave out spin–orbit coupling."], "caution": "Some of these results are doubtful; see the notes after them.", "structure": {"cell": {"a": 8.629, "b": 9.68, "c": 14.914}, "sites": [["Ba", "8h", 0, 0.2498, 0], ["Sr", "8f", 0.25, 0.25, 0.25], ["Au", "8i", 0, 0, 0.1744], ["Ge", "16n", 0.2454, 0, 0.415], ["Si", "8i", 0, 0, 0.3352]], "relaxed_in": "r²SCAN", "starting_structure": "a calculated one from the Open Quantum Materials Database", "slab": {"atoms": 36, "thickness_A": 14.5, "surface_cell": {"a": 8.63, "b": 8.62, "gamma": 120.1}}}, "values": {"surface_energy_J_per_m2": 0.98, "work_function_eV": 1.89, "tensile_surface_stress_averaged_over_directions_N_per_m": 0.1, "outer_atoms_move_out_from_slab_middle_A": {"Ba": -0.19, "Sr": -0.51}}, "ground_state": {"method": "r²SCAN", "program": "dft", "energy_above_hull_meV_per_atom": 8, "magnetic_order": "none"}, "notes_on_the_results": {"notes": ["Those differ slightly, which adds to the error of any difference between the runs, and can by itself fail a check.", "The cut breaks 12.4 Ba–Ge (3.50 Å), 6.2 Ba–Au (3.55 Å), 6.2 Sr–Au (3.43 Å), 6.2 Sr–Ge (3.45 Å) and 6.2 Sr–Si (3.48 Å) bonds per nm², for the two new faces together."]}, "run_times": {"this_property": ["The learned potential PET-OMat, first guess at the structure, which DFT may not use (12 atoms): 7 s on 4 vCPUs (Intel Xeon).", "The learned potential PET-OMat, screening and relaxations of candidate slabs, 3 runs (at most 112 atoms): from 29 s (1 face) to 4.5 min (13 faces) on 16 vCPUs, summing to 5.6 min.", "r²SCAN relaxation in a fixed cell, 3 runs (cell with vacuum): from 41 s (36 atoms, 25 k-points, 5 steps) to 54 s (24 atoms, 30 k-points, 6 steps) on 16 vCPUs (AMD EPYC), summing to 2.3 min.", "r²SCAN single point, 5 runs: from 15 s (12 atoms, 686 k-points) to 55 s (48 atoms, 42 k-points, cell with vacuum) on 16 vCPUs (AMD EPYC), summing to 3.2 min.", "r²SCAN single point (36 atoms, 49 k-points, cell with vacuum): 2.0 min on 16 vCPUs (AMD EPYC).", "Together these used 3.5 vCPU-hours.", "These runs were for 3 cuts of its faces together."]}}